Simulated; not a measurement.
{"formula": "TlCu2ZrCl8", "space_group": "P-1", "property": "effective masses", "method": {"name": "r²SCAN+rVV10 without spin–orbit coupling or phonons, as the bare bands' conductivity masses, averaged over each edge's carriers at 300 K", "program": "The DFT code and BoltzTraP2 26.3.1"}, "notes": ["A carrier's mass is the harmonic mean over directions.", "The distance to the next band is the least at one k-point, among the states within 0.1 eV of the edge.", "The moments are held in their order, which a real crystal may have lost at 300 K. Another order, even of nearly the same energy, can halve or double a heavy mass.", "Values are capped at 50 mₑ. A heavier mass is only rough, and the interpolation's noise can make it far too light.", "The remaining notes are on the crystal's structure and ground state.", "r²SCAN binds monovalent Cu in halides too weakly against divalent Cu and the metal, by 0.3 to 0.5 eV for each Cu atom in our tests against measurement. So it makes the real CuCl, CuBr and CuI unstable, and halides with less Cu too stable.", "Without a U, the gap in r²SCAN+rVV10 of a compound with moments on an open d shell can be several times too narrow.", "r²SCAN+rVV10 can choose the wrong magnetic order, or give one to a crystal that really has none."], "caution": "Some of these results are doubtful; see the notes after them.", "values": {"electron_mass_mₑ": 8.8, "electron_masses_by_direction_mₑ": {"at 11° from b": 5.3, "at 18° from [10−1]": 9.8, "at 17° from [1−11]": 20}, "electron_density_of_states_mass_mₑ": 5.7, "effective_density_of_conduction_states_at_300_K_per_cm3": 3.4e+20, "distance_to_the_next_conduction_band_of_its_spin_eV": 1.78, "hole_mass_mₑ": 6.6, "hole_masses_by_direction_mₑ": {"along a": 2.5, "at 9° from c": 24, "normal to the ac plane": "over 50"}, "hole_density_of_states_mass_mₑ": 6.5, "effective_density_of_valence_states_at_300_K_per_cm3": 4.2e+20, "distance_to_the_next_valence_band_of_its_spin_eV": 0.31}, "structure": {"cell": {"a": 6.075, "b": 6.469, "c": 8.334, "alpha": 73.28, "beta": 79.83, "gamma": 83.29}, "sites": [["Tl", "1a", 0, 0, 0], ["Cu", "2i", 0.4779, 0.5268, 0.8184], ["Zr", "1g", 0, 0.5, 0.5], ["Cl", "2i", 0.0893, 0.5205, 0.7783], ["Cl", "2i", 0.1565, 0.8452, 0.3565], ["Cl", "2i", 0.3704, 0.2994, 0.446], ["Cl", "2i", 0.5098, 0.7669, 0.9656]], "relaxed_in": "r²SCAN+rVV10", "starting_structure": "a calculated one from the Alexandria database"}, "ground_state": {"method": "r²SCAN+rVV10", "program": "dft", "energy_above_hull_meV_per_atom": 37, "magnetic_order": "antiferromagnetic"}, "notes_on_the_results": {"notes": ["Holes: 2.46 mₑ along a, 23.6 at 9° from c and 540 normal to the ac plane, with a harmonic mean of 6.65. Their density-of-states mass, with all bands and valleys, is 6.52 mₑ. At the edge's own wavevector, the next band of its spin lies 0.35 eV lower. Among the states within 0.1 eV of the edge, that vertical distance falls to about 0.31 eV.", "The gap of these bands, 0.37 eV, is well under HSE06's, 0.96, but HSE06 can overstate the gaps of such compounds, so either may be the nearer.", "The magnetic cell is twice as large as the crystal's primitive cell. That folds the bands, so the next band can be the same one, brought from another wavevector."], "on_the_method": {"known_error": "We have no test on magnets or on bands as narrow as its electrons' and holes', whose masses depend strongly on the functional, and whose real carriers often hop as small polarons."}}, "run_times": {"this_property": ["r²SCAN+rVV10 single point with band energies, 4 runs (24 atoms, 72 k-points, spin-polarised): from 71 s (bands at 51 k-points) to 3.7 min (bands at 266 k-points) on 16 vCPUs (Intel Xeon), summing to 10 min.", "BoltzTraP2, band interpolation and Boltzmann transport (24 atoms, 8 bands, 277 irreducible k-points): 3 s on 4 vCPUs (AMD EPYC).", "Together these used 2.7 vCPU-hours."]}}